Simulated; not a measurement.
{"material": "amorphous SiO₂/largely crystalline HfO₂ with an oxide layer of 75% Sr and 25% Ga", "family": "dipole layers between amorphous silica and largely crystalline hafnia", "design": {"dopant": "Sr", "codopant": "Ga", "share": 25}, "added_cations_1e14_per_cm2": {"Ga": 1.81, "Sr": 5.44}, "method": "Learned potentials made this structure. NEP89 quenched the two films, and PET-MAD relaxed them, and then, with every mass set to 25 u, melted the middle of the stack at 5000 K, held it at 3200 K for 4.5 ps, cooled it to 1400 K in 9 ps and then to 100 K, and relaxed it. r²SCAN at 500 eV (PAW, Γ point, dipole correction) then relaxed it for up to 12 steps, towards 0.12 eV/Å. Atoms tagged 0 stayed where the potentials put them, and those tagged 2 moved as one body. The undoped stacks' and crystalline oxides' values were calculated beforehand in the DFT code, with the same PAW files. A threshold shift is the vacuum step of a blank, which is the same stack with a layer of HfO₂, less this stack's.", "check_against_measurements": "This method missed its check: for six elements, differences between mean shifts were 0.32 V off, where 0.25 was allowed and predicting no change gives 0.44. That supports a large change's direction, and not its size. The other quantities are unchecked. No measured shift was compared for Ga. Measured with Sr alone, in other stacks: the most negative of five caps of unknown dose (Kirsch et al., Applied Physics Letters, 2008), whose shifts were 0.25 to 0.6 V in size (Sivasubramani et al., VLSI Symposium 2007).", "limits": "There is no silicon channel, gate metal or fixed charge, and the layer was put at the interface by hand. The potentials have no explicit long-range electrostatics. PET-MAD's energies favour large dipoles more than r²SCAN's do, so it probably exaggerates differences between layers. The slab's free faces can set its gap. The melt's height is fixed by an assumed volume for each oxide, which the added thickness mostly repeats.", "note": "This is one small glass. Its step scatters from glass to glass by 0.6 to 1.2 V, depending on the layer, so only the mean of many is a prediction. A state's shares are as the DFT code divides it among the atoms, and another division would give other shares.", "zero_of_the_shifts": "The blank only adds HfO₂ to HfO₂, which should shift nothing, yet its vacuum step lies 0.26 ± 0.05 V from that of the stack with no layer, for an unknown cause. So the zero of these shifts is unsure by about that much, and those from the blank were mostly more negative than the measured ones.", "threshold_shift_of_all_cells_V": {"mean": -0.777, "standard_error": 0.074, "cells": 128, "mean_from_the_stack_with_no_layer": -0.512}, "r2SCAN": {"vacuum_step_hafnia_less_silica_eV": -2.141, "slab_gap_eV": 2.372, "highest_filled_state_shares": {"O": 0.95, "Si": 0.04, "Hf": 0.0, "Sr": 0.01, "Ga": 0.0}, "lowest_empty_state_shares": {"O": 0.39, "Si": 0.0, "Hf": 0.61, "Sr": 0.0, "Ga": 0.0}, "threshold_shift_V": 1.173, "largest_force_left_eV_per_angstrom": 0.509, "dopants": {"Ga": {"effective_coordination_number": 4.04, "oxygen_bond_angstrom": 1.884, "share_of_its_oxygens_on_Si": 0.57, "share_of_its_oxygens_on_Hf": 0.43}, "Sr": {"effective_coordination_number": 4.84, "oxygen_bond_angstrom": 2.55, "share_of_its_oxygens_on_Si": 0.64, "share_of_its_oxygens_on_Hf": 0.36}}, "Si_O_Si_bridges": 42, "oxygens_on_one_Si": 12, "O_O_bonds": 0}, "structure_from_the_learned_potentials": {"cell_angstrom": [10.5, 10.5, 29.0], "elements": "O O O Si O O Si O O Si Si Si O O Si Si O Si O Si O Si Si Si O O Si O Si O O O Si Si O O Si O O Si O O Si O O O O O O O O O O Si O Si Si O O Si O O O O O O O O Si O O O O Hf Hf O O O O O O O O Hf Hf O O Hf O O O Hf O O O O Hf Hf O O O O Hf O Hf O O O Hf O Hf Hf O O O O O Hf Hf Hf O O O Hf Hf O O Hf O Hf O O O Hf O Hf O O O O Hf O Hf O Sr O O Sr O Sr O O Sr Ga O Sr O Ga O O Sr", "tags": "01101111001111000100001000001101110101111011110100001100111001111000101021211221222121121211111111222211122221221211122112212211122222112112221111111111111111111", "positions_angstrom": [[9.99, 1.163, 5.329], [3.797, 0.73, 14.731], [4.24, 7.012, 12.878], [6.334, 0.602, 7.118], [10.308, 8.254, 9.304], [8.486, 3.268, 12.299], [8.041, 2.607, 10.866], [0.725, 9.997, 11.026], [8.33, 4.993, 7.821], [7.31, 4.896, 9.085], [0.247, 2.872, 9.219], [4.948, 8.224, 10.003], [6.014, 9.357, 10.549], [0.497, 4.515, 9.621], [10.016, 8.405, 7.709], [2.273, 7.023, 6.939], [2.165, 5.665, 6.04], [8.205, 7.968, 13.058], [5.89, 4.426, 8.405], [10.462, 2.546, 6.118], [2.137, 4.033, 8.11], [7.879, 7.685, 5.895], [5.003, 1.79, 15.177], [8.198, 4.75, 6.204], [9.816, 9.944, 7.208], [5.176, 10.099, 6.566], [4.969, 8.501, 6.788], [7.59, 0.715, 6.1], [2.641, 0.186, 13.727], [7.913, 5.941, 10.097], [8.616, 7.689, 7.333], [1.146, 0.177, 14.289], [9.88, 2.845, 13.135], [9.913, 9.121, 10.624], [2.608, 6.528, 8.464], [7.039, 3.576, 10.12], [9.007, 10.452, 5.883], [9.377, 2.331, 14.563], [2.991, 4.84, 10.568], [7.152, 10.401, 10.088], [1.576, 7.253, 12.365], [3.49, 7.952, 6.344], [5.576, 6.397, 12.091], [9.316, 8.163, 11.779], [8.707, 10.077, 10.222], [3.071, 9.155, 13.378], [8.546, 9.016, 5.132], [9.333, 2.488, 9.92], [6.987, 0.029, 8.483], [0.841, 7.789, 6.988], [8.214, 6.169, 5.361], [1.482, 3.083, 5.757], [5.715, 4.865, 12.469], [3.004, 7.927, 12.242], [6.249, 7.796, 6.05], [5.566, 3.624, 7.006], [2.126, 5.126, 9.305], [6.842, 7.216, 12.632], [1.359, 1.956, 10.044], [2.477, 4.132, 6.525], [10.492, 2.224, 7.7], [7.062, 1.281, 10.972], [3.527, 8.512, 10.777], [5.353, 6.751, 10.515], [2.556, 1.051, 12.269], [5.664, 2.043, 7.318], [4.088, 3.887, 6.378], [4.992, 8.235, 8.377], [1.148, 1.026, 11.383], [6.736, 4.058, 5.957], [0.415, 4.051, 13.191], [9.41, 3.754, 5.774], [3.677, 0.431, 21.855], [9.084, 0.612, 19.736], [2.265, 5.687, 22.34], [2.721, 0.516, 18.181], [2.896, 9.145, 20.073], [8.886, 2.189, 23.819], [8.888, 9.185, 23.82], [2.519, 5.682, 20.259], [1.15, 0.438, 22.054], [6.401, 3.939, 22.055], [0.828, 9.188, 23.866], [6.5, 5.878, 18.111], [10.181, 0.437, 23.447], [10.194, 2.375, 19.613], [0.198, 7.686, 18.502], [2.266, 9.187, 22.34], [6.471, 1.33, 14.628], [8.886, 5.689, 23.822], [10.27, 5.621, 20.031], [8.996, 4.065, 19.55], [7.715, 2.177, 20.2], [0.906, 2.041, 16.456], [7.701, 5.738, 20.142], [7.901, 0.604, 18.106], [3.879, 7.21, 19.732], [6.432, 2.032, 18.394], [8.929, 7.432, 21.862], [3.636, 9.185, 23.813], [8.929, 0.433, 21.863], [0.827, 2.188, 23.867], [1.686, 9.083, 18.136], [5.486, 7.802, 18.65], [1.023, 5.702, 18.067], [6.402, 0.44, 22.054], [3.676, 3.935, 21.856], [1.148, 3.937, 22.052], [4.929, 7.437, 23.441], [9.943, 4.486, 17.849], [7.517, 9.188, 22.347], [2.264, 2.188, 22.339], [8.16, 9.201, 20.067], [6.075, 2.188, 23.868], [5.872, 5.916, 16.312], [7.255, 3.908, 18.198], [1.334, 5.924, 16.175], [4.929, 0.436, 23.44], [10.181, 3.937, 23.446], [1.248, 1.956, 18.358], [2.453, 2.139, 20.236], [1.151, 7.437, 22.053], [6.402, 7.439, 22.056], [3.537, 3.945, 19.754], [4.929, 3.937, 23.44], [6.076, 5.687, 23.868], [4.888, 5.372, 19.285], [6.91, 9.192, 18.111], [2.755, 7.238, 18.172], [7.516, 2.189, 22.346], [3.634, 2.186, 23.81], [3.636, 5.689, 23.811], [0.829, 5.686, 23.866], [10.181, 7.437, 23.445], [9.187, 10.184, 15.784], [9.138, 7.254, 19.747], [3.678, 7.433, 21.855], [4.903, 2.425, 19.635], [0.253, 0.036, 18.759], [8.926, 3.936, 21.863], [7.516, 5.688, 22.348], [6.076, 9.19, 23.868], [3.871, 0.557, 19.774], [7.955, 7.37, 18.075], [4.335, 7.922, 15.732], [6.389, 9.338, 16.233], [2.227, 3.872, 18.216], [0.564, 7.976, 14.7], [4.549, 3.207, 14.558], [10.004, 5.784, 11.605], [2.105, 8.969, 16.312], [9.022, 6.934, 13.96], [4.569, 3.26, 11.26], [10.357, 0.982, 15.375], [5.603, 0.0, 19.037], [2.025, 3.926, 15.087], [7.79, 9.445, 13.482], [7.501, 10.328, 15.038], [10.431, 1.593, 12.255], [5.247, 1.94, 16.802], [6.815, 4.365, 14.559]]}, "structure_after_r2SCAN": {"cell_angstrom": [10.5, 10.5, 29.0], "elements": "O O O Si O O Si O O Si Si Si O O Si Si O Si O Si O Si Si Si O O Si O Si O O O Si Si O O Si O O Si O O Si O O O O O O O O O O Si O Si Si O O Si O O O O O O O O Si O O O O Hf Hf O O O O O O O O Hf Hf O O Hf O O O Hf O O O O Hf Hf O O O O Hf O Hf O O O Hf O Hf Hf O O O O O Hf Hf Hf O O O Hf Hf O O Hf O Hf O O O Hf O Hf O O O O Hf O Hf O Sr O O Sr O Sr O O Sr Ga O Sr O Ga O O Sr", "tags": "01101111001111000100001000001101110101111011110100001100111001111000101021211221222121121211111111222211122221221211122112212211122222112112221111111111111111111", "positions_angstrom": [[9.99, 1.163, 5.329], [3.82, 0.876, 14.616], [4.255, 7.014, 12.828], [6.334, 0.602, 7.118], [10.361, 8.246, 9.274], [8.409, 3.162, 12.33], [8.025, 2.58, 10.839], [0.697, 9.977, 11.018], [8.33, 4.993, 7.821], [7.31, 4.896, 9.085], [0.255, 2.866, 9.208], [4.905, 8.261, 9.981], [5.898, 9.443, 10.543], [0.524, 4.496, 9.644], [10.016, 8.405, 7.709], [2.273, 7.023, 6.939], [2.165, 5.665, 6.04], [8.323, 7.976, 12.945], [5.89, 4.426, 8.405], [10.462, 2.546, 6.118], [2.137, 4.033, 8.11], [7.879, 7.685, 5.895], [5.127, 1.914, 14.71], [8.198, 4.75, 6.204], [9.816, 9.944, 7.208], [5.176, 10.099, 6.566], [4.969, 8.501, 6.788], [7.59, 0.715, 6.1], [2.654, 0.197, 13.688], [7.922, 5.921, 10.118], [8.616, 7.689, 7.333], [1.113, 0.096, 14.158], [9.733, 2.648, 13.198], [9.925, 9.062, 10.594], [2.608, 6.528, 8.464], [7.033, 3.575, 10.126], [9.007, 10.452, 5.883], [9.148, 1.834, 14.487], [2.99, 4.862, 10.597], [7.123, 10.378, 10.078], [1.597, 7.254, 12.449], [3.49, 7.952, 6.344], [5.68, 6.568, 12.074], [9.408, 7.966, 11.659], [8.644, 9.938, 10.248], [3.194, 9.222, 13.258], [8.546, 9.016, 5.132], [9.334, 2.514, 9.918], [6.987, 0.029, 8.483], [0.841, 7.789, 6.988], [8.214, 6.169, 5.361], [1.482, 3.083, 5.757], [6.004, 5.074, 12.445], [3.007, 7.935, 12.217], [6.249, 7.796, 6.05], [5.566, 3.624, 7.006], [2.147, 5.123, 9.308], [6.746, 7.65, 12.657], [1.347, 1.918, 10.008], [2.477, 4.132, 6.525], [10.492, 2.224, 7.7], [7.08, 1.255, 10.944], [3.456, 8.468, 10.715], [5.414, 6.827, 10.498], [2.53, 1.065, 12.238], [5.664, 2.043, 7.318], [4.088, 3.887, 6.378], [4.992, 8.235, 8.377], [1.142, 1.004, 11.349], [6.736, 4.058, 5.957], [0.132, 3.924, 13.495], [9.41, 3.754, 5.774], [4.274, 0.781, 21.367], [9.6, 0.928, 19.291], [2.862, 6.038, 21.852], [3.205, 0.931, 17.732], [3.516, 9.507, 19.593], [9.483, 2.539, 23.332], [9.484, 9.535, 23.333], [3.068, 6.024, 19.741], [1.747, 0.788, 21.567], [6.998, 4.289, 21.567], [1.425, 9.539, 23.379], [7.06, 6.243, 17.709], [10.778, 0.787, 22.959], [10.759, 2.607, 19.459], [0.81, 8.045, 18.191], [2.863, 9.538, 21.852], [6.399, 1.279, 13.923], [9.484, 6.039, 23.334], [10.775, 5.953, 19.422], [9.569, 4.298, 19.133], [8.241, 2.551, 19.717], [1.076, 2.099, 16.13], [8.282, 6.065, 19.683], [8.471, 1.059, 17.624], [4.528, 7.599, 19.236], [6.982, 2.4, 17.836], [9.526, 7.782, 21.374], [4.233, 9.536, 23.325], [9.526, 0.783, 21.376], [1.424, 2.539, 23.38], [2.211, 9.488, 17.752], [6.167, 8.169, 18.255], [1.685, 6.018, 17.816], [6.999, 0.79, 21.566], [4.273, 4.285, 21.369], [1.745, 4.288, 21.564], [5.526, 7.788, 22.954], [10.93, 4.282, 17.631], [8.114, 9.539, 21.86], [2.861, 2.539, 21.851], [8.693, 9.535, 19.587], [6.672, 2.538, 23.38], [6.207, 6.166, 16.016], [7.93, 4.272, 17.674], [1.63, 6.195, 15.912], [5.526, 0.787, 22.952], [10.778, 4.287, 22.958], [1.641, 2.467, 17.97], [3.033, 2.531, 19.763], [1.748, 7.787, 21.566], [6.999, 7.789, 21.568], [4.159, 4.285, 19.262], [5.526, 4.288, 22.953], [6.673, 6.037, 23.381], [5.514, 5.748, 18.949], [7.567, 9.584, 17.406], [3.369, 7.58, 17.692], [8.113, 2.539, 21.858], [4.231, 2.536, 23.322], [4.233, 6.039, 23.324], [1.426, 6.037, 23.378], [10.778, 7.787, 22.958], [9.202, 10.038, 15.872], [9.644, 7.637, 19.244], [4.275, 7.784, 21.367], [5.491, 2.782, 19.101], [0.732, 0.37, 18.31], [9.523, 4.286, 21.376], [8.113, 6.039, 21.86], [6.673, 9.54, 23.38], [4.446, 0.926, 19.231], [8.563, 7.673, 17.525], [4.608, 8.12, 15.316], [6.576, 9.613, 15.762], [2.974, 4.19, 17.659], [0.539, 8.007, 14.679], [4.572, 3.279, 14.055], [9.982, 5.626, 11.635], [2.392, 9.226, 15.93], [8.946, 6.791, 13.835], [4.674, 3.394, 11.437], [10.469, 0.827, 15.426], [6.166, 0.401, 18.385], [2.132, 4.099, 14.842], [8.428, 9.551, 13.302], [7.713, 10.621, 14.571], [10.427, 1.604, 12.199], [5.833, 2.341, 16.183], [7.017, 4.513, 14.452]]}, "run_times": ["melt and quench of 2 cells with the learned potential PET-MAD, 64 runs (161 atoms): 2,079 to 7,228 s each on 4 vCPUs (AMD EPYC, Intel Xeon).", "r²SCAN relaxation, 128 runs (161 atoms): 100 to 903 s each on 16 vCPUs (AMD EPYC, Intel Xeon).", "HSE06 single point, 4 runs (161 atoms): 386 to 603 s each on 16 vCPUs (AMD EPYC)."]}